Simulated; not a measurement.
{"formula": "KCoVSe3", "space_group": "P2_1/m", "property": "band gap", "method": {"name": "HSE06, without phonons or spin–orbit coupling", "program": "dft", "known_error": "In our tests on 44 magnetic insulators of 3d metals, HSE06 missed the measured gap, mostly an edge of absorption, by 0.7 eV on average, and was usually too wide."}, "notes": ["Whether the gap is direct is judged in the zone of the magnetic cell, which is twice as large as the crystal's primitive cell and folds its bands.", "HSE06 can open a false gap in a magnetic chalcogenide, pnictide or intermetallic compound of V, Cr, Fe, Co or Ni that is really a metal, or make a real gap far too wide: in one of our tests three times the measured one.", "The remaining notes are on the crystal's structure and ground state.", "r²SCAN's large moments can open a gap in a chalcogenide or pnictide of Fe, Co or Ni that is really a metal, as FeSe is, though a real gap may also be over twice as wide.", "r²SCAN can choose the wrong magnetic order, or give one to a crystal that really has none."], "caution": "Some of these results are doubtful; see the notes after them.", "structure": {"cell": {"a": 8.504, "b": 3.769, "c": 9.536, "beta": 113.28}, "sites": [["K", "2e", 0.2358, 0.25, 0.2475], ["Co", "2e", 0.0773, 0.25, 0.6115], ["V", "2e", 0.689, 0.25, 0.1615], ["Se", "2e", 0.1178, 0.25, 0.8662], ["Se", "2e", 0.5272, 0.25, 0.8645], ["Se", "2e", 0.7762, 0.25, 0.4474]], "relaxed_in": "r²SCAN", "starting_structure": "a calculated one from the Alexandria database"}, "values": {"band_gap_eV": 1.02, "gap_type": "indirect, but nearly direct", "least_direct_gap_eV": 1.03}, "ground_state": {"method": "r²SCAN", "program": "dft", "energy_above_hull_meV_per_atom": 9, "band_gap_eV": 0.34, "magnetic_order": "antiferromagnetic"}, "notes_on_the_results": {"notes": ["HSE06's state is the lower of two that were found with the d or f orbitals filled differently, by 40 meV per atom."]}, "run_times": {"this_property": ["HSE06 single point with band energies (24 atoms, 18 k-points, bands at 10 k-points, spin-polarised): 14 min on 32 vCPUs (Intel Xeon).", "PBEsol+U single point, 6 runs (24 atoms, 6 k-points, spin-polarised): 22 to 92 s each on 4 vCPUs (Intel Xeon), summing to 4.2 min.", "PBEsol+U search for the lowest filling of the orbitals (24 atoms, 6 k-points, spin-polarised, light settings): 14 min on 4 vCPUs (Intel Xeon).", "HSE06 single point with band energies (24 atoms, 18 k-points, bands at 10 k-points, spin-polarised): 2.8 min on 32 vCPUs (Intel Xeon).", "Together these used 10 vCPU-hours."]}}